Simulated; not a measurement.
{"formula": "SrNiO3", "space_group": "P6_3/mmc", "property": "Bader charges", "method": {"name": "r²SCAN+U (U = 2.4 eV on Ni), with Bader's analysis of the density", "program": "our DFT code", "known_error": "In our tests on over 100 crystals, our DFT code's and VASP's mean charges of an element differed by 0.01 e in the median, and by about 0.3 e at most, in perchlorates, where our DFT code's match a calculation with all the electrons."}, "notes": ["A Bader charge is not an oxidation state: in a salt it's usually smaller, and in an alloy it also counts how the atoms share the space.", "Our own script averages the atoms' charges, and gives any maximum of the density on a bond between two like atoms of a non-metal or metalloid to those atoms.", "The remaining notes are on the crystal's structure and ground state.", "In a compound of low-spin Fe, Co or Ni without moments, the gap in r²SCAN+U can be too wide as well as too narrow."], "caution": "The crystal's structure or ground state is in some doubt; see the notes after the results.", "values": {"mean_charges_e": {"Sr": 1.68, "Ni": 1.47, "O": -1.05}, "mean_basin_volumes_Å3": {"Sr": 16.3, "Ni": 6.4, "O": 12.2}}, "structure": {"cell": {"a": 5.379, "c": 4.734}, "sites": [["Sr", "2c", "1/3", "2/3", 0.25], ["Ni", "2a", 0, 0, 0], ["O", "6h", 0.8459, 0.6918, 0.25]], "relaxed_in": "r²SCAN+U (U = 2.4 eV on Ni)", "starting_structure": "a calculated one from the Materials Cloud three-dimensional crystals database, as copied in the data set Massive Atomic Diversity"}, "ground_state": {"method": "r²SCAN+U", "program": "our DFT code", "energy_above_hull_meV_per_atom": 17, "magnetic_order": "none"}, "notes_on_the_results": {"notes": ["The remaining notes are on the crystal's structure and ground state.", "The crystal lies 17 meV per atom above another structure of this formula, one from our own calculations in space group Pnma."]}, "run_times": {"this_property": ["Our DFT code, r²SCAN+U single point with Bader charges (10 atoms, 392 k-points): 9 s on 4 vCPUs (AMD EPYC)."]}}